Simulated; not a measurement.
{"formula": "Sc4RhPt5", "space_group": "C2/m", "property": "plasma frequency and Fermi velocity", "method": {"name": "r²SCAN", "program": "The DFT code and BoltzTraP2 26.3.1", "known_error": "In our tests on 28 metals, its plasma frequencies missed the measured ones by 13% in the median and were mostly too high, most of all in the magnets Fe and FeSn, at 1.7 and 2.6 times the measured."}, "notes": ["BoltzTraP2 interpolated the bands from 947 irreducible k-points. The sums over the Fermi surface are at 300 K, without spin–orbit coupling. The plasma frequency is Drude's, unscreened. All electrons are taken to have one mean free path λ, which isn't calculated. Correlations that make electrons heavier are left out."], "values": {"plasma_frequency_eV": 3.26, "rms_fermi_velocity_1e5_m_per_s": 4.27, "resistivity_times_mean_free_path_1e-16_ohm_m2": 21.2, "lowest_plasma_frequency_eV": 3.16, "highest_plasma_frequency_eV": 3.44, "resistivity_times_mean_free_path_along_best_axis_1e-16_ohm_m2": 19.2, "resistivity_times_mean_free_path_along_worst_axis_1e-16_ohm_m2": 22.6}, "structure": {"cell": {"a": 14.648, "b": 4.271, "c": 5.628, "beta": 108.78}, "sites": [["Sc", "4i", 0.1947, 0, 0.1165], ["Sc", "4i", 0.4156, 0, 0.6682], ["Rh", "2a", 0, 0, 0], ["Pt", "2c", 0, 0, 0.5], ["Pt", "4i", 0.2039, 0, 0.6129], ["Pt", "4i", 0.3888, 0, 0.1563]], "relaxed_in": "r²SCAN", "starting_structure": "a calculated one from the Alexandria database"}, "ground_state": {"method": "r²SCAN", "program": "dft", "energy_above_hull_meV_per_atom": 25, "magnetic_order": "none"}, "notes_on_the_results": {"notes": ["The plasma frequency is 3.44 eV at 25° from the normal to the ab plane, 3.18 at 7° from [10−1] and 3.16 along b, with a root mean square of 3.26. On their own k-mesh, these sums have 0.37 states per eV and atom at the Fermi level.", "The resistivity times λ is 19.2 × 10⁻¹⁶ Ω m² at 31° from [101], 22.1 along b and 22.6 at 18° from [10−1], with a harmonic mean of 21.2."]}, "run_times": {"this_property": ["r²SCAN single point with band energies, 5 runs (10 atoms, 315 k-points): from 13 s (bands at 128 k-points) to 26 s (bands at 947 k-points) on 16 vCPUs (AMD EPYC), summing to 98 s.", "BoltzTraP2, band interpolation and Boltzmann transport, 3 runs (10 atoms, 5 bands): from 3 s (128 irreducible k-points) to 8 s (947 irreducible k-points) on 4 vCPUs (AMD EPYC), summing to 16 s.", "Together these used 27 vCPU-minutes."]}}